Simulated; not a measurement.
{"formula": "YSbO2S", "space_group": "P2_1/m", "property": "elastic stiffness", "method": {"name": "r²SCAN, from the stresses under strains of about 1% with the atoms relaxed, at 0 K", "program": "dft", "known_error": "In our tests of r²SCAN on semiconductors and insulators without moments, the bulk modulus was typically 6% from the measured one (167 crystals), and the shear modulus 4%, mostly too high (57)."}, "notes": ["The constants are the independent ones, in Voigt's notation, with x along a and y in the plane of a and b.", "The first three moduli are a polycrystal's, as Hill's means of Reuss's and Voigt's bounds, and they give the sound speeds and the Debye temperature. The hydrostatic bulk modulus is a single crystal's, in the limit of zero pressure. The minimum conductivity is Cahill's estimate of what vibrations alone would carry in the same solid fully disordered, at high temperature, and isn't the crystal's.", "An elastically stable crystal can still have unstable vibrations.", "The values leave out spin–orbit coupling.", "The remaining notes are on the crystal's structure and ground state.", "The gap in r²SCAN is typically 20 to 30% too narrow, by our tests."], "values": {"bulk_modulus_GPa": 78.8, "shear_modulus_GPa": 35.0, "young_modulus_GPa": 91.5, "poisson_ratio": 0.31, "elastically_stable": true, "elastic_constants_GPa": {"C11": 108, "C12": 56.7, "C13": 43.1, "C22": 154, "C23": 66.3, "C33": 137, "C44": 59.7, "C55": 34.9, "C66": 24.0, "C15": -4.6, "C25": -4.8, "C35": -11.7, "C46": -19.7}, "density_g_per_cm3": 5.11, "hydrostatic_bulk_modulus_GPa": 76.4, "bulk_modulus_bounds_GPa": [76.4, 81.3], "shear_modulus_bounds_GPa": [30.7, 39.3], "universal_anisotropy_index": 1.5, "bulk_over_shear_modulus": 2.25, "young_moduli_along_x_y_z_GPa": [84.2, 108, 102], "linear_compressibilities_along_x_y_z_per_TPa": [6.38, 2.35, 4.38], "longitudinal_sound_speed_km_per_s": 4.96, "transverse_sound_speed_km_per_s": 2.62, "mean_sound_speed_km_per_s": 2.93, "debye_temperature_K": 333, "minimum_lattice_thermal_conductivity_W_per_m_K": 0.83}, "structure": {"cell": {"a": 6.267, "b": 3.899, "c": 7.572, "beta": 105.17}, "sites": [["Y", "2e", 0.2056, 0.25, 0.4314], ["Sb", "2e", 0.1805, 0.25, 0.9067], ["O", "2e", 0.9865, 0.25, 0.6451], ["O", "2e", 0.9877, 0.25, 0.1068], ["S", "2e", 0.5721, 0.25, 0.3129]], "relaxed_in": "r²SCAN", "starting_structure": "a calculated one from the Alexandria database"}, "ground_state": {"method": "r²SCAN", "program": "dft", "energy_above_hull_meV_per_atom": 85, "magnetic_order": "none"}, "run_times": {"this_property": ["r²SCAN relaxation in a fixed cell for the elastic constants, 9 runs (10 atoms, 100 k-points): from 4 s (2 steps) to 15 s (6 steps) on 16 vCPUs, summing to 1.7 min."]}}